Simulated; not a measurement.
{"formula": "La2Cu2In", "space_group": "P4/mbm", "property": "Bader charges", "method": {"name": "r²SCAN, with Bader's analysis of the density", "program": "our DFT code", "known_error": "In our tests on over 100 crystals, our DFT code's and VASP's mean charges of an element differed by 0.01 e in the median, and by about 0.3 e at most, in perchlorates, where our DFT code's match a calculation with all the electrons."}, "notes": ["A Bader charge is not an oxidation state: in a salt it's usually smaller, and in an alloy it also counts how the atoms share the space.", "Our own script averages the atoms' charges, and gives any maximum of the density on a bond between two like atoms of a non-metal or metalloid to those atoms.", "Electrons between the atoms, as in an electride, count as an atom's unless the density has a maximum there."], "values": {"mean_charges_e": {"La": 1.32, "Cu": -0.92, "In": -0.8}, "mean_basin_volumes_Å3": {"La": 23.7, "Cu": 21.3, "In": 31.4}}, "structure": {"cell": {"a": 7.837, "c": 3.952}, "sites": [["La", "4g", 0.1787, 0.6787, 0], ["Cu", "4h", 0.3847, 0.8847, 0.5], ["In", "2b", 0, 0, 0.5]], "relaxed_in": "r²SCAN", "starting_structure": "a measured one from the Crystallography Open Database"}, "ground_state": {"method": "r²SCAN", "program": "our DFT code", "energy_above_hull_meV_per_atom": 7, "magnetic_order": "none"}, "run_times": {"this_property": ["Our DFT code, r²SCAN single point with Bader charges (10 atoms, 400 k-points): 49 s on 4 vCPUs (Intel Xeon)."]}}